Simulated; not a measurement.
{"formula": "GaP", "space_group": "F-43m", "property": "relaxed structure and ground state", "method": {"name": "r²SCAN", "program": "VASP 6.6.1", "in_general": "The crystal is relaxed with density functional theory in VASP, a plane-wave PAW code, using r²SCAN, a meta-GGA functional, with spin. DFT starts from a learned potential's guess (PET-MAD or PET-OMat) where that lies near the starting structure, and from the starting structure too where the guess goes far. A few collinear magnetic orders are tried wherever a moment survives, and the relaxation keeps the starting symmetry unless such an order lowers it. All this is at 0 K, for perfectly ordered crystals, without zero-point energy, spin–orbit coupling, a Hubbard U or long-range dispersion forces. VASP gives the energies, forces and stresses, and our own optimiser moves the atoms and the cell, with the stress corrected for the finite cutoff."}, "structure": {"cell": {"a": 5.455}, "sites": [["Ga", "4a", 0, 0, 0], ["P", "4c", 0.25, 0.25, 0.25]], "relaxed_in": "r²SCAN", "starting_structure": "a measured one from the Crystallography Open Database", "before_relaxation": {"space_group": "F-43m", "cell": {"a": 5.45}, "sites": [["Ga", "4a", 0, 0, 0], ["P", "4c", 0.25, 0.25, 0.25]]}}, "values": {"volume_Å3_per_atom": 20.29, "density_g_per_cm3": 4.12, "formation_energy_eV_per_atom": -0.518, "cohesive_energy_eV_per_atom": 3.64, "band_gap_eV": 1.84, "least_direct_gap_eV": 2.31, "magnetic_order": "none"}, "measured": ["Measured at an unlisted temperature: a = 5.450 Å (Wyckoff, Crystal Structures, volume 1, 1963; COD 9008846). The relaxed volume is 0.3% larger."], "notes_on_the_results": {"notes": ["Relaxed GaP: space group F-43m, 2 atoms in the primitive cell, 20.29 Å³ per atom, 4.12 g/cm³", "Neighbours: Ga has 4 P at 2.36 Å [GaP₄ tetrahedron]. P has 4 Ga at 2.36 Å. The shortest Ga–Ga distance is 3.86 Å.", "Formation energy: −0.518 eV per atom, from α-Ga (space group Cmce) and black P (space group Cmce; measured enthalpies start from red P or else from white P, which lies higher).", "Cohesive energy: 3.64 eV per atom, from free atoms. The elements' own are Ga 2.84, P 3.40. These all leave out spin–orbit coupling, which usually lowers a free atom's energy more than a bound one's, and so would probably lower the crystal's cohesive energy by up to about 0.04 eV per atom.", "Magnetism: no moments survive from a start with parallel spins.", "Band gap (r²SCAN): 1.84 eV, indirect, from Γ to a point near k = (0.85, 0, 0). The least direct gap is 2.31 eV, at Γ. Here k is in the reciprocal axes of the conventional cell."]}, "run_times": {"this_calculation": ["VASP, r²SCAN single point, 2 runs (2 atoms): 15 s (8×8×8 k-mesh) and 23 s (5×5×5 k-mesh, spin-polarised, light settings) on 16 vCPUs.", "The learned potential PET-OMat, finite-difference Hessian to precondition DFT's relaxation (2 atoms): 13 s on 4 vCPUs (AMD EPYC).", "VASP, r²SCAN relaxation (2 atoms, 5×5×5 k-mesh, 2 steps): 22 s on 16 vCPUs (Intel Xeon).", "VASP, r²SCAN single point with band energies (2 atoms, 6×6×6 k-mesh, bands at 88 k-points): 28 s on 16 vCPUs (Intel Xeon).", "Together these used 24 vCPU-minutes."]}}